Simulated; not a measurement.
{"formula": "InO", "space_group": "I4/mmm", "property": "point defect", "of": {"defect": "C on O's site"}, "method": {"name": "DD-RSH-CAM supercell at one k-point, with the atoms held where r²SCAN left them after a search in PBEsol, and corrected for its size", "program": "VASP 6.6.1, with our DFT code for the band gap and the permittivities, and pydefect 0.10.1 for the correction", "known_error": "Four deep acceptors' levels were 0.4 to 1.2 eV deeper than measured."}, "notes": ["Charges from +4 to −2 were calculated, in a supercell of 48 atoms whose images lie 9.6 Å apart. There, at one mean-value k-point, away from Γ, VASP relaxed 26 defect structures with PBEsol, and then, with r²SCAN, the best at each charge that the defect held. A relaxation stops, often at its first step in the second functional, once it is predicted to gain under 4 meV more in the first or 8 meV in the second, and that gain is counted. One that runs out of steps may have up to 50 meV left. The size correction (after Kumagai and Oba) uses a static permittivity of 9.4 to 11.8 by axis.", "The remaining notes are on the crystal's structure and ground state.", "The gap of an oxide of Zn, Cd, In or tetravalent Sn in r²SCAN is often half the real one."], "caution": "Some of these results are doubtful; see the notes after them.", "values": {"host_band_gap_eV": 2.34, "stable_charges": [4, 3, 2, -1, -2], "transition_levels": [{"charges": "+4/+3", "above_valence_band_eV": 0.48, "below_conduction_band_eV": 1.86}, {"charges": "+3/+2", "above_valence_band_eV": 0.53, "below_conduction_band_eV": 1.81}, {"charges": "+2/-1", "above_valence_band_eV": 1.66, "below_conduction_band_eV": 0.68}, {"charges": "-1/-2", "above_valence_band_eV": 2.33, "below_conduction_band_eV": 0.01}]}, "structure": {"cell": {"a": 3.914, "c": 9.507}, "sites": [["In", "4e", 0, 0, 0.1458], ["O", "4d", 0, 0.5, 0.25]], "relaxed_in": "r²SCAN", "starting_structure": "a calculated one from the Alexandria database"}, "ground_state": {"method": "r²SCAN", "program": "our DFT code", "energy_above_hull_meV_per_atom": 0, "magnetic_order": "none"}, "notes_on_the_results": {"notes": ["VASP then ran DD-RSH-CAM on seven of the defect's structures and on the perfect cell, with the atoms held. Those are the states that were stable in r²SCAN or might become so, and the hybrid hasn't tested any other charge. The valence-band top is the perfect cell's highest level, moved by r²SCAN's step from its k-point to the true top, and the gap of 2.3 eV is DD-RSH-CAM's by our DFT code. DD-RSH-CAM's share of exact exchange falls from 100% at short range to 19% at long range, which is the inverse of the crystal's electronic permittivity, and is half way between at 0.4 Å.", "As the Fermi level rises through the gap, the defect's charge goes from +4 to +3, then +2, then −1, then −2. (+4/+3) lies 0.48 eV above the valence-band top and 1.86 eV below the conduction-band bottom. (+3/+2) lies 0.53 eV above the valence-band top and 1.81 eV below the conduction-band bottom. (+2/−1) lies 1.66 eV above the valence-band top and 0.68 eV below the conduction-band bottom. It takes more than one electron at once (negative U), and there the charge +1 lies 0.53 eV higher and 0 lies 1.13 eV higher. (−1/−2) lies 2.33 eV above the valence-band top and 0.01 eV below the conduction-band bottom.", "Counting from the valence-band top, the study from r²SCAN's energies, in HSE06's gap of 1.6 eV, has (+3/+2) at 0.05 eV; (+2/−1) unsettled at 1.16 eV. That puts (+3/+2) 1.58 eV below HSE06's conduction-band bottom. Not all of that study's levels are settled.", "At a charge of −2, it has 4 In at 2.13 Å, where O had 4 In at 2.19 Å. At a charge of −1, with one unpaired electron and 52% of the atoms' spin on one C, it has 4 In at 2.18 Å, where O had 4 In at 2.19 Å. At a charge of +2, it has 1 O at 1.18 Å, where O had 4 In at 2.19 Å (of which 4 In are now 2.47 to 4.39 Å away), and lies 2.2 Å off the site, and one O atom has moved 3.2 Å off its site. At a charge of +3, with one unpaired electron and 59% of the atoms' spin on two In, one O and one C, it has 1 O at 1.18 Å, where O had 4 In at 2.19 Å (of which 4 In are now 2.46 to 4.20 Å away), and lies 1.9 Å off the site, and one O atom has moved 2.9 Å off its site. At a charge of +4, it has 1 O at 1.16 Å, where O had 4 In at 2.19 Å (of which 4 In are now 2.55 to 4.24 Å away), and lies 1.9 Å off the site, and one O atom has moved 2.9 Å off its site.", "At a charge of +4, DD-RSH-CAM leaves a force of 3.1 eV/Å, net of any in the perfect cell, on an atom, so that state might gain up to some tenths of an eV by relaxing.", "That near the conduction-band bottom, and at so high a charge, (−1/−2) may not lie in the gap at all, given the error of the correction for the cell's size.", "At a charge of +2 it has moved so far that it is really an interstitial beside a vacancy. Only the nearest neighbours are listed, so longer bonds may be left out.", "The charge +3 is stable by only 0.03 eV, which is within this method's error, so it may not be stable at all. In our tests on nine oxides of Zn, Cd or main-group metals, DD-RSH-CAM's gap was always wider than the measured one, by 0.7 eV on average. So this gap may be too wide, and levels may lie nearer one edge or both than is given."]}, "run_times": {"this_property": ["Our DFT code, r²SCAN DFPT permittivity and Born charges with their ground state (4 atoms, 288 k-points, further k-points of its own for the field's response): 25 s on 4 vCPUs (AMD EPYC).", "Our DFT code, RPA@r²SCAN dielectric matrix at one q-point with its ground state (4 atoms, 9 k-points, 654 empty bands, 150 eV screening cutoff): 7 s on 4 vCPUs (AMD EPYC).", "Our DFT code, DD-RSH-CAM single point (4 atoms, 243 k-points): 15 s on 16 vCPUs (AMD EPYC).", "Our DFT code, DD-RSH-CAM's screened stand-in single point with band energies (4 atoms, 243 k-points, bands at 1 k-point): 25 s on 16 vCPUs (AMD EPYC).", "Our DFT code, r²SCAN single point (4 atoms, 128 k-points): 2 s on 4 vCPUs (AMD EPYC 9R45).", "Our DFT code, HSE06 single point with band energies (4 atoms, 243 k-points, bands at 1 k-point): 8 s on 16 vCPUs (AMD EPYC 9R45).", "Our DFT code, r²SCAN single point with band energies (4 atoms, 243 k-points, bands at 4 k-points): 3 s on 4 vCPUs (Intel Xeon 6975P-C).", "Our DFT code, r²SCAN DFPT Γ-point phonons, permittivity and Born charges with their ground state (4 atoms, 288 k-points, further k-points of its own for the field's response): 31 s on 4 vCPUs (Intel Xeon 6975P-C).", "pydefect, finite-size charge corrections, 33 runs: 2 to 4 s each on 4 vCPUs, summing to 86 s.", "Its runs, timed or not, include those on the perfect crystal, and the semilocal search for the defect's structures."]}}